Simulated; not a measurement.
{"formula": "Mn3Pt4Au", "space_group": "Pmmm", "property": "magnetic moments under pressure", "method": {"name": "r²SCAN, from cells of slightly less and more volume with the shape and atoms relaxed, at 0 K", "program": "dft", "known_error": "In our tests of r²SCAN on three strongly magnetic metals, the net moment's fall with pressure was within 12% of the measured one in two of them, but three times too small in YFe₂, and in 29 crystals whose d ln m/d ln V was 1 or more, another meta-GGA found no magnetic order in half, and typically differed by a factor of two in the rest."}, "notes": ["r²SCAN can give V, Cr or Mn moments that are too large, or that the real metal lacks, and may then make it far too soft. In one test, on ten metals in which a third or more of the atoms were of those elements and had at least 1 μB, three bulk moduli were 24 to 43% below the measured ones, and the rest within 18%.", "The values leave out spin–orbit coupling.", "The remaining notes are on the crystal's structure and ground state.", "r²SCAN can give a metal moments that are too large, or that the real one lacks, and can choose the wrong order.", "r²SCAN's large moments on Mn made several metals' volumes over 5% too large in our tests."], "values": {"log_moment_slope_with_log_volume": 0.39, "hydrostatic_bulk_modulus_GPa": 187}, "structure": {"cell": {"a": 3.779, "b": 4.005, "c": 8.012}, "sites": [["Mn", "1a", 0, 0, 0], ["Mn", "2r", 0, 0.5, 0.2504], ["Pt", "1f", 0.5, 0.5, 0], ["Pt", "1h", 0.5, 0.5, 0.5], ["Pt", "2s", 0.5, 0, 0.2403], ["Au", "1c", 0, 0, 0.5]], "relaxed_in": "r²SCAN", "starting_structure": "a calculated one from the Alexandria database"}, "ground_state": {"method": "r²SCAN", "program": "dft", "energy_above_hull_meV_per_atom": 10, "magnetic_order": "ferrimagnetic"}, "notes_on_the_results": {"notes": ["With 2% less and more volume (steps of 0.02 in ln V), and the shape and atoms relaxed, in the same magnetic order, the pressure changes by +3.93 and −3.53 GPa, which is a bulk modulus of 187 GPa. Each 1% of volume changes a by 0.28%, b by 0.35% and c by 0.37%.", "The integral of the spin density's size, which is 1.68 μB per atom, changes by −0.79% when squeezed and by +0.77% when stretched, so d ln m/d ln V is 0.39. The net moment changes by −0.006 and +0.006 μB per formula unit."]}, "run_times": {"this_property": ["r²SCAN relaxation in a fixed cell, 6 runs (8 atoms, 648 k-points, spin-polarised): from 12 s to 54 s (both of those: 3 steps) on 16 vCPUs, summing to 3.2 min."]}}